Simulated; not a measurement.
{"formula": "InSb2O4Br", "space_group": "P4/mmm", "property": "effective masses", "method": {"name": "r²SCAN without spin–orbit coupling or phonons, as the bare bands' conductivity masses, averaged over each edge's carriers at 300 K", "program": "The DFT code and BoltzTraP2 26.3.1", "known_error": "In our tests against HSE06 with spin–orbit coupling, r²SCAN's mean masses were 8% off for the electrons of 12 semiconductors and 13% off for the holes of nine, which were mostly too light."}, "notes": ["A carrier's mass is the harmonic mean over directions.", "The distance to the next band is the least at one k-point, among the states within 0.1 eV of the edge.", "Spin–orbit coupling on its heavy atoms can change the masses markedly.", "The remaining notes are on the crystal's structure and ground state.", "The gap of an oxide of Zn, Cd, In or tetravalent Sn in r²SCAN is often half the real one."], "values": {"electron_mass_mₑ": 0.27, "electron_masses_by_direction_mₑ": {"in the ab plane": 0.23, "along c": 0.4}, "electron_density_of_states_mass_mₑ": 0.27, "effective_density_of_conduction_states_at_300_K_per_cm3": 3.6e+18, "conduction_bottom_at": "Γ", "distance_to_the_next_conduction_band_eV": 1.51, "hole_mass_mₑ": 0.83, "hole_masses_by_direction_mₑ": {"in the ab plane": 0.8, "along c": 0.9}, "hole_density_of_states_mass_mₑ": 1.4, "effective_density_of_valence_states_at_300_K_per_cm3": 4.1e+19, "valence_top_at": "R", "distance_to_the_next_valence_band_eV": 0.8}, "structure": {"cell": {"a": 3.737, "c": 9.077}, "sites": [["In", "1a", 0, 0, 0], ["Sb", "2h", 0.5, 0.5, 0.2646], ["O", "4i", 0, 0.5, 0.1473], ["Br", "1b", 0, 0, 0.5]], "relaxed_in": "r²SCAN", "starting_structure": "a calculated one, made by putting other elements into a structure from the Materials Project or the Crystallography Open Database and relaxing it with the learned potential PET-OMat"}, "ground_state": {"method": "r²SCAN", "program": "dft", "energy_above_hull_meV_per_atom": 20, "magnetic_order": "none"}, "run_times": {"this_property": ["r²SCAN single point with band energies, 3 runs (8 atoms, 72 k-points): from 8 s (bands at 75 k-points) to 16 s (bands at 183 k-points) on 4 vCPUs (Intel Xeon), summing to 35 s.", "r²SCAN single point with band energies, 3 runs (8 atoms, 72 k-points): from 4 s (bands at 250 k-points) to 21 s (bands at 320 k-points) on 16 vCPUs, summing to 31 s.", "BoltzTraP2, band interpolation and Boltzmann transport (8 atoms, 2 bands, 518 irreducible k-points): 15 s on 4 vCPUs (AMD EPYC).", "Together these used 12 vCPU-minutes."]}}